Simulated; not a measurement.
{"formula": "AgZn3Al3", "space_group": "P6_3/m", "property": "optical response and colour of a metal", "method": {"name": "r²SCAN", "program": "dft", "known_error": "In our tests on 21 metals, its reflectance near 633 nm missed the measured one by 4 percentage points in the median, but by 19 to 28 in copper, TiN and AuAl₂, and in an earlier test by 38 in VN."}, "notes": ["The spectrum is that of independent particles, without local fields or spin–orbit coupling. The free electrons' damping isn't calculated, but taken as 0.1 eV. The transitions between bands are smeared by 0.1 eV, and their lifetimes, which would smooth peaks and dips, are left out.", "A reflectance is a flat surface's at normal incidence, and the colour is that of its mirror reflection in daylight. They and ε are means over polarisations. The film is free-standing and has that mean ε, and the sunlight is AM1.5G. The sphere is far smaller than the wavelength, and a value for a range is a mean over photon energy.", "The lowest plasmon is taken as the first energy at which ε₁ rises through zero with an ε₂ under 2, or under 5 if that zero is sharp. The strongest peak of energy loss can lie far higher. Over 8 eV ε₁ often grazes zero, so the plasmon can be many eV wide, and another zero could have counted. Its energy hasn't been tested against measurement."], "structure": {"cell": {"a": 7.285, "c": 4.749}, "sites": [["Ag", "2c", "1/3", "2/3", 0.25], ["Zn", "6h", 0.4775, 0.0988, 0.25], ["Al", "6h", 0.0488, 0.8077, 0.25]], "relaxed_in": "r²SCAN", "starting_structure": "a calculated one from the Alexandria database"}, "values": {"unscreened_plasma_energy_of_free_electrons_eV": 7.43, "least_unscreened_plasma_energy_over_polarisations_eV": 6.82, "polarisation_of_plasmon_and_onset": "along c", "lowest_plasmon_eV": 13.04, "interband_onset_eV": null, "reflectance_percent": {"450 nm": 87, "550 nm": 87, "633 nm": 87, "650 nm": 87}, "permittivity_at_633_nm": {"ε1": -42, "ε2": 22}, "interband_ε2": {"0.5 eV": 253, "0.75 eV": 124, "1 eV": 78, "1.25 eV": 59, "1.5 eV": 42, "2 eV": 21, "3 eV": 7.4, "5 eV": 1.7}, "plasmonic_quality_−ε1/ε2_at_633_nm": 1.9, "colour_CIELAB": {"L*": 95, "a*": 0, "b*": 0, "C*": 0}, "sunlight_absorbed_by_an_opaque_piece_percent": 12, "daylight_through_a_10_nm_film_percent": 11, "width_of_hyperbolic_range_eV": 0.0, "absorption_of_a_small_sphere_in_water_um2_per_um3": {"400 to 700 nm": 4.3, "700 to 1350 nm": 1.1}, "mean_interband_ε2_from_800_to_2500_nm": 96}, "ground_state": {"method": "r²SCAN", "program": "dft", "energy_above_hull_meV_per_atom": 77, "magnetic_order": "none"}, "notes_on_the_results": {"notes": ["The free electrons' plasma energy is 7.43 eV (6.8 across c and 8.5 along c). The plasmon is given for light polarised along c, where the crystal conducts best. With the transitions between bands, the lowest plasmon lies at 13.04 eV, where that polarisation's ε₁ rises through zero and ε₂, with the free electrons' part, is 0.64.", "For light polarised along c, the ε₂ of the transitions between bands is already over 1 at 0.3 eV, the lowest energy that is looked at, so no onset is given. A clear window, in which it stays under 1 just above the plasmon, is looked for only where the plasmon lies under 5 eV.", "At 633 nm, depending on the polarisation, it reflects 85% across c and 92% along c, a contrast of 8 points by the unrounded values.", "The absorption of a small sphere of it in water has no strong, clear peak between 0.5 and 5 eV, but rises to 73 μm² per μm³ by 5 eV. The sphere's plasmon needs ε₁ near −3.5 and a small ε₂."]}, "run_times": {"this_property": ["r²SCAN single point with independent-particle optics (14 atoms, 324 k-points, 132 bands, k·p interpolation between the k-points): 1.8 min on 4 vCPUs (AMD EPYC)."]}}